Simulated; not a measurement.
{"series": "Competing phases: rutile TiO₂ with n times 1 Mg for Ti and 1 O vacancy, in the lowest arrangement found, stress-free", "what_changes": "the share", "about": "These values are gathered from the members' own records, and the series may have further members that aren't given here. A pair of members is compared in the methods that have both. The methods disagree on it if two put it in opposite orders, each by more than any stated margin, and it's otherwise too close to tell if one is within that margin. Signs are counted likewise. A percentage is null where the mean size is within the margin. Agreement between methods doesn't show that they're right.", "quantities": [{"quantity": "the anatase phase's energy over the rutile one's, in meV per formula unit", "methods_and_checks": [{"for": ["n = 0"], "about": "DFT in VASP at 0 K, in small ordered cells, from structures that the learned potential PET-MAD proposed. Each functional has its own relaxations, but for HSE06, which is on the r²SCAN+rVV10 structures. Of the checks against measurements that bear on such cells, r²SCAN+rVV10 passed none and missed 1, as the members' records say. Every method here puts undoped anatase, brookite and α-PbO₂-type TiO₂ below rutile, though all three are measured to lie above it."}, {"for": ["n = 1 in 16 formula units, Ti₁₅MgO₃₁", "n = 1 in 12 formula units, Ti₁₁MgO₂₃", "n = 1 in 8 formula units, Ti₇MgO₁₅", "n = 2 in 8 formula units, Ti₆Mg₂O₁₄"], "about": "DFT in VASP at 0 K, in small ordered cells, from structures that the learned potential PET-MAD proposed. Each functional has its own relaxations, but for HSE06, which is on the r²SCAN+rVV10 structures. Of the checks against measurements that bear on such cells, r²SCAN+rVV10 passed none and missed 1, as the members' records say. A doped cell is one arrangement in one shape of cell, either of which can decide the sign of a change. Every method here puts undoped anatase, brookite and α-PbO₂-type TiO₂ below rutile, though all three are measured to lie above it."}], "members": [{"member": "n = 0", "r²SCAN+rVV10": -4.3, "PBEsol": -62.8, "LDA": -34.6, "HSE06": -91.3}, {"member": "n = 1 in 16 formula units, Ti₁₅MgO₃₁", "r²SCAN+rVV10": 13.4, "PBEsol": -44.2, "LDA": -10.9, "HSE06": -77.2}, {"member": "n = 1 in 12 formula units, Ti₁₁MgO₂₃", "r²SCAN+rVV10": -4.6, "PBEsol": -61.1, "LDA": -25.8, "HSE06": -97.3}, {"member": "n = 1 in 8 formula units, Ti₇MgO₁₅", "note": "From some starts the learned potential relaxed the anatase cell into another structure, which it put about 33 meV per formula unit lower, so that cell is probably only metastable.", "r²SCAN+rVV10": 5.4, "PBEsol": -51.6, "LDA": -10.4, "HSE06": -92.2}, {"member": "n = 2 in 8 formula units, Ti₆Mg₂O₁₄", "note": "As the cell repeats, its added Mg atoms form endless rows of sites under 4.7 Å apart. From some starts the learned potential relaxed the rutile cell into another structure, which it put about 194 meV per formula unit lower, so that cell is probably only metastable. From some starts the learned potential relaxed the anatase cell into another structure, which it put about 8 meV per formula unit lower, so that cell is probably only metastable. The anatase cell is partly rebuilt, since its framework has 4 bonds that the ideal phase lacks.", "r²SCAN+rVV10": -217.5, "PBEsol": -222.1, "LDA": -204.4, "HSE06": -259.9}], "agreement": {"margin": 1.5, "all methods": {"on_each_member's_sign": {"agree": 3, "disagree": 2}, "on_each_pair's_order": {"agree": 7, "disagree": 1, "too_close_to_tell": 2}}, "PBEsol against r²SCAN+rVV10": {"on_each_member's_sign": {"agree": 3, "disagree": 2}, "on_each_pair's_order": {"agree": 9, "disagree": 0, "too_close_to_tell": 1}, "mean_difference": -46.8, "mean_absolute_difference_as_percent_of_the_mean_size": 95.5, "mean_absolute_difference_in_changes_between_members_as_percent_of_their_mean_size": 23.1}, "LDA against r²SCAN+rVV10": {"on_each_member's_sign": {"agree": 3, "disagree": 2}, "on_each_pair's_order": {"agree": 8, "disagree": 0, "too_close_to_tell": 2}, "mean_difference": -15.7, "mean_absolute_difference_as_percent_of_the_mean_size": 42.7, "mean_absolute_difference_in_changes_between_members_as_percent_of_their_mean_size": 20.2}, "HSE06 against r²SCAN+rVV10": {"on_each_member's_sign": {"agree": 3, "disagree": 2}, "on_each_pair's_order": {"agree": 8, "disagree": 0, "too_close_to_tell": 2}, "mean_difference": -82.1, "mean_absolute_difference_as_percent_of_the_mean_size": 167.3, "mean_absolute_difference_in_changes_between_members_as_percent_of_their_mean_size": 24.6}}}, {"quantity": "the brookite phase's energy over the rutile one's, in meV per formula unit", "methods_and_checks": [{"for": ["n = 0"], "about": "DFT in VASP at 0 K, in small ordered cells, from structures that the learned potential PET-MAD proposed. Each functional has its own relaxations, but for HSE06, which is on the r²SCAN+rVV10 structures. Of the checks against measurements that bear on such cells, r²SCAN+rVV10 passed none and missed 1, as the members' records say. Every method here puts undoped anatase, brookite and α-PbO₂-type TiO₂ below rutile, though all three are measured to lie above it."}, {"for": ["n = 1 in 16 formula units, Ti₁₅MgO₃₁", "n = 1 in 8 formula units, Ti₇MgO₁₅", "n = 2 in 8 formula units, Ti₆Mg₂O₁₄"], "about": "DFT in VASP at 0 K, in small ordered cells, from structures that the learned potential PET-MAD proposed. Each functional has its own relaxations, but for HSE06, which is on the r²SCAN+rVV10 structures. Of the checks against measurements that bear on such cells, r²SCAN+rVV10 passed none and missed 1, as the members' records say. A doped cell is one arrangement in one shape of cell, either of which can decide the sign of a change. Every method here puts undoped anatase, brookite and α-PbO₂-type TiO₂ below rutile, though all three are measured to lie above it."}], "members": [{"member": "n = 0", "r²SCAN+rVV10": -15.7, "PBEsol": -41.3, "LDA": -31.4, "HSE06": -40.8}, {"member": "n = 1 in 16 formula units, Ti₁₅MgO₃₁", "r²SCAN+rVV10": -9.2, "PBEsol": -31.4, "LDA": -22.8, "HSE06": -33.8}, {"member": "n = 1 in 8 formula units, Ti₇MgO₁₅", "r²SCAN+rVV10": -14.0, "PBEsol": -46.8, "LDA": -16.1, "HSE06": -66.2}, {"member": "n = 2 in 8 formula units, Ti₆Mg₂O₁₄", "note": "As the cell repeats, its added Mg atoms form endless rows of sites under 4.7 Å apart. From some starts the learned potential relaxed the rutile cell into another structure, which it put about 194 meV per formula unit lower, so that cell is probably only metastable. The brookite cell is partly rebuilt, since its framework has 4 bonds that the ideal phase lacks.", "r²SCAN+rVV10": -121.6, "PBEsol": -139.2, "LDA": -133.1, "HSE06": -153.0}], "agreement": {"margin": 1.5, "all methods": {"on_each_member's_sign": {"agree": 4, "disagree": 0}, "on_each_pair's_order": {"agree": 4, "disagree": 2}}, "PBEsol against r²SCAN+rVV10": {"on_each_member's_sign": {"agree": 4, "disagree": 0}, "on_each_pair's_order": {"agree": 5, "disagree": 1}, "mean_difference": -24.5, "mean_absolute_difference_as_percent_of_the_mean_size": 61.2, "mean_absolute_difference_in_changes_between_members_as_percent_of_their_mean_size": 14.5}, "LDA against r²SCAN+rVV10": {"on_each_member's_sign": {"agree": 4, "disagree": 0}, "on_each_pair's_order": {"agree": 5, "disagree": 1}, "mean_difference": -10.7, "mean_absolute_difference_as_percent_of_the_mean_size": 26.7, "mean_absolute_difference_in_changes_between_members_as_percent_of_their_mean_size": 12.7}, "HSE06 against r²SCAN+rVV10": {"on_each_member's_sign": {"agree": 4, "disagree": 0}, "on_each_pair's_order": {"agree": 5, "disagree": 1}, "mean_difference": -33.3, "mean_absolute_difference_as_percent_of_the_mean_size": 83.1, "mean_absolute_difference_in_changes_between_members_as_percent_of_their_mean_size": 26.3}}}, {"quantity": "the α-PbO₂-type phase's energy over the rutile one's, in meV per formula unit", "methods_and_checks": [{"for": ["n = 0"], "about": "DFT in VASP at 0 K, in small ordered cells, from structures that the learned potential PET-MAD proposed. Each functional has its own relaxations, but for HSE06, which is on the r²SCAN+rVV10 structures. Of the checks against measurements that bear on such cells, r²SCAN+rVV10 passed none and missed 1, as the members' records say. Every method here puts undoped anatase, brookite and α-PbO₂-type TiO₂ below rutile, though all three are measured to lie above it."}, {"for": ["n = 1 in 16 formula units, Ti₁₅MgO₃₁", "n = 1 in 12 formula units, Ti₁₁MgO₂₃", "n = 1 in 8 formula units, Ti₇MgO₁₅", "n = 2 in 8 formula units, Ti₆Mg₂O₁₄"], "about": "DFT in VASP at 0 K, in small ordered cells, from structures that the learned potential PET-MAD proposed. Each functional has its own relaxations, but for HSE06, which is on the r²SCAN+rVV10 structures. Of the checks against measurements that bear on such cells, r²SCAN+rVV10 passed none and missed 1, as the members' records say. A doped cell is one arrangement in one shape of cell, either of which can decide the sign of a change. Every method here puts undoped anatase, brookite and α-PbO₂-type TiO₂ below rutile, though all three are measured to lie above it."}], "members": [{"member": "n = 0", "r²SCAN+rVV10": -26.6, "PBEsol": -22.4, "LDA": -28.5, "HSE06": -6.2}, {"member": "n = 1 in 16 formula units, Ti₁₅MgO₃₁", "r²SCAN+rVV10": 3.0, "PBEsol": 7.0, "LDA": -0.5, "HSE06": 21.9}, {"member": "n = 1 in 12 formula units, Ti₁₁MgO₂₃", "r²SCAN+rVV10": -10.1, "PBEsol": -4.5, "LDA": -12.7, "HSE06": 9.6}, {"member": "n = 1 in 8 formula units, Ti₇MgO₁₅", "r²SCAN+rVV10": 5.6, "PBEsol": 7.4, "LDA": 3.3, "HSE06": 20.7}, {"member": "n = 2 in 8 formula units, Ti₆Mg₂O₁₄", "note": "As the cell repeats, its added Mg atoms form endless rows of sites under 4.7 Å apart. From some starts the learned potential relaxed the rutile cell into another structure, which it put about 194 meV per formula unit lower, so that cell is probably only metastable. From some starts the learned potential relaxed the α-PbO₂-type cell into another structure, which it put about 184 meV per formula unit lower, so that cell is probably only metastable. The α-PbO₂-type cell is partly rebuilt, since its framework has 4 bonds that the ideal phase lacks.", "r²SCAN+rVV10": -70.6, "PBEsol": -61.4, "LDA": -81.7, "HSE06": -44.6}], "agreement": {"margin": 1.5, "all methods": {"on_each_member's_sign": {"agree": 3, "disagree": 1, "too_close_to_tell": 1}, "on_each_pair's_order": {"agree": 9, "disagree": 0, "too_close_to_tell": 1}}, "PBEsol against r²SCAN+rVV10": {"on_each_member's_sign": {"agree": 5, "disagree": 0}, "on_each_pair's_order": {"agree": 9, "disagree": 0, "too_close_to_tell": 1}, "mean_difference": 4.96, "mean_absolute_difference_as_percent_of_the_mean_size": 21.4, "mean_absolute_difference_in_changes_between_members_as_percent_of_their_mean_size": 9.0}, "LDA against r²SCAN+rVV10": {"on_each_member's_sign": {"agree": 4, "disagree": 0, "too_close_to_tell": 1}, "on_each_pair's_order": {"agree": 10, "disagree": 0}, "mean_difference": -4.28, "mean_absolute_difference_as_percent_of_the_mean_size": 18.5, "mean_absolute_difference_in_changes_between_members_as_percent_of_their_mean_size": 10.8}, "HSE06 against r²SCAN+rVV10": {"on_each_member's_sign": {"agree": 4, "disagree": 1}, "on_each_pair's_order": {"agree": 9, "disagree": 0, "too_close_to_tell": 1}, "mean_difference": 20.0, "mean_absolute_difference_as_percent_of_the_mean_size": 86.4, "mean_absolute_difference_in_changes_between_members_as_percent_of_their_mean_size": 12.8}}}]}